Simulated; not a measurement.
{"title": "Os dissolved in Cu", "series": ["Guests in Cu, on the host's site", "Os in elemental metals, on the host's site"], "method": "Plane-wave PAW DFT in our DFT code, in a neutral periodic cell of the ideal crystal, of fixed size, at 0 K, with no zero-point energy or spin–orbit coupling. The learned potential PET-MAD-S 1.6 proposed starting structures, and gives none of the values. r²SCAN relaxed them with quicker settings: a 2×2×2 k-mesh, a smearing of 0.2 eV, coarser grids, larger cores for a host's late metals, and plane waves that fade out around 390 eV. r²SCAN's energies are single points at those structures, on a 6×6×6 mesh (interpolated from a coarser one) with that cutoff at 570 eV and a search for lower electronic and magnetic states, and are extrapolated from a smearing of 0.1 eV to none. PBEsol, RPBE and optB86b-vdW gave single points on the coarse mesh, with spin only where r²SCAN has moments and with those structures stretched to each one's own lattice, and take r²SCAN's correction for the mesh.", "definitions": "A solution energy is that of putting one guest atom in the crystal, and is positive where that costs energy. The guest comes from hexagonal close-packed Os. A removed host atom joins the host. A relaxation volume is by how much the defect would swell a free crystal, from the cell's pressure. The strain energy is roughly what that swelling would take off the solution energy, and hasn't been taken off. A route's highest saddle includes the making of any vacancy, and so is its activation energy in equilibrium, along its easiest direction. Routes and sites that aren't listed aren't compared, and may be lower.", "known_errors": "These solution energies haven't been checked against measurements. In metals, solutes' activation energies by vacancies were on average 6% off the measured ones, and their differences 74%. That misses our mark for the differences. In tests, a final mesh 1.6 times as dense moved 9 solution energies by 0.03 eV on average (0.9% of their size, and 0.06 eV at most). Cells of twice the size moved 15 solution energies by 0.05 eV on average (1.4% of their size, and 0.19 eV at most). VASP in our DFT code's place moved 9 solution energies by 0.01 eV on average (0.3% of their size, and 0.03 eV at most).", "host": {"name": "Cu", "structure": "face-centred cubic", "space_group": "Fm-3m (225)", "r²SCAN lattice constants, Å": [3.576, 3.576, 3.576], "r²SCAN bulk modulus, GPa": 162, "supercell": "108 sites, at least 10.73 Å from their images"}, "sites": {"on the Cu site": {"solution energy, eV": {"r²SCAN": 1.55, "PBEsol": 1.59, "RPBE": 1.56, "optB86b-vdW": 1.54}, "agreement": "r²SCAN, PBEsol, RPBE and optB86b-vdW put it from 1.54 to 1.59 eV, a spread of 3% of r²SCAN's value.", "in r²SCAN": {"guest's nearest atoms' distances, Å": {"Cu": [2.56, 2.56, 2.56, 2.56, 2.56, 2.56, 2.56, 2.56, 2.56, 2.56, 2.56, 2.56]}, "guest's Bader charge, e": -0.41, "guest's Bader volume, Å³": 16.7, "guest's moment, μB": 0.0, "relaxation volume, Å³": 3.8, "those distances in the perfect crystal, Å": {"Cu": [2.53, 2.53, 2.53, 2.53, 2.53, 2.53, 2.53, 2.53, 2.53, 2.53, 2.53, 2.53]}, "guest's distance from the site, Å": 0.0, "largest move of a host atom, Å": 0.03, "strain energy of the fixed cell, eV": 0.01, "atoms around the guest (x y z from it, Å)": "Cu -1.81 -1.81 0.00; Cu -1.81 0.00 -1.81; Cu -1.81 0.00 1.81; Cu 0.00 -1.81 -1.81; Cu 1.81 0.00 -1.81; Cu 0.00 -1.81 1.81; Cu 1.81 -1.81 0.00; Cu 0.00 1.81 -1.81; Cu -1.81 1.81 0.00; Cu 1.81 1.81 0.00; Cu 1.81 0.00 1.81; Cu 0.00 1.81 1.81"}}}, "compared": {"each route's highest saddle over the guest on its lowest site, eV": {"by vacancies": {"r²SCAN": 2.69, "PBEsol": 2.79, "RPBE": 2.39, "optB86b-vdW": 2.57}}}, "run_times": ["r²SCAN relaxation of the perfect supercell, in our DFT code (108 atoms): 44 s on 16 vCPUs (AMD EPYC).", "r²SCAN single points at the full cutoff, on the fine mesh with a search for lower electronic states, and on the coarse mesh, in our DFT code (108 atoms): 2,371 s on 32 vCPUs (Intel Xeon).", "single points in PBEsol, RPBE, optB86b-vdW, in our DFT code (108 atoms): 242 s on 8 vCPUs (Intel Xeon).", "relaxations of a reference crystal or molecule in each functional, in our DFT code, 4 runs (1 to 2 atoms): 6 to 20 s each on 8 vCPUs (AMD EPYC).", "a search for single sites' forms with the learned potential PET-MAD-S 1.6, which only proposes structures (108 atoms): 60 s on 4 vCPUs (Intel Xeon).", "r²SCAN relaxations of one site, in our DFT code (108 atoms): 205 s on 8 vCPUs (AMD EPYC 9755).", "r²SCAN single points at the full cutoff, on the fine mesh with a search for lower electronic states, and on the coarse mesh, in our DFT code (108 atoms): 50 s on one H100.", "single points in PBEsol, RPBE, optB86b-vdW, in our DFT code (108 atoms): 11 s on one H100."]}